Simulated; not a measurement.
{"formula": "ScPt2B", "space_group": "P6_222", "property": "plasma frequency and Fermi velocity", "method": {"name": "r²SCAN", "program": "The DFT code and BoltzTraP2 26.3.1", "known_error": "In our tests on 28 metals, its plasma frequencies missed the measured ones by 13% in the median and were mostly too high, most of all in the magnets Fe and FeSn, at 1.7 and 2.6 times the measured."}, "notes": ["BoltzTraP2 interpolated the bands from 1524 irreducible k-points. The sums over the Fermi surface are at 300 K, without spin–orbit coupling. The plasma frequency is Drude's, unscreened. All electrons are taken to have one mean free path λ, which isn't calculated. Correlations that make electrons heavier are left out."], "caution": "Some of these results are doubtful; see the notes after them.", "values": {"plasma_frequency_eV": 1.2, "rms_fermi_velocity_1e5_m_per_s": 2.13, "resistivity_times_mean_free_path_1e-16_ohm_m2": 87.8, "lowest_plasma_frequency_eV": 1.03, "highest_plasma_frequency_eV": 1.49, "resistivity_times_mean_free_path_along_best_axis_1e-16_ohm_m2": 76.8, "resistivity_times_mean_free_path_along_worst_axis_1e-16_ohm_m2": 94.6}, "structure": {"cell": {"a": 5.135, "c": 7.914}, "sites": [["Sc", "3c", 0.5, 0, 0], ["Pt", "6i", 0.1515, 0.303, 0], ["B", "3d", 0.5, 0, 0.5]], "relaxed_in": "r²SCAN", "starting_structure": "a calculated one, made by putting other elements into a structure from the Materials Project or the Crystallography Open Database and relaxing it with the learned potential PET-OMat"}, "ground_state": {"method": "r²SCAN", "program": "dft", "energy_above_hull_meV_per_atom": 10, "magnetic_order": "none"}, "notes_on_the_results": {"notes": ["The plasma frequency is 1.03 eV in the ab plane and 1.49 along c, with a root mean square of 1.20. On their own k-mesh, these sums have 0.18 states per eV and atom at the Fermi level.", "The resistivity times λ is 94.6 × 10⁻¹⁶ Ω m² in the ab plane and 76.8 along c, with a harmonic mean of 87.8.", "In this method it has few carriers, whose number rests on a slight overlap of the bands, so these figures are only rough.", "The remaining notes are on the crystal's structure and ground state.", "Spin–orbit coupling takes the ground state's density of states at the Fermi level from 0.16 to 0.09 per eV per atom."]}, "run_times": {"this_property": ["r²SCAN single point with band energies (12 atoms, 320 k-points, bands at 48 k-points): 20 s on 4 vCPUs (AMD EPYC).", "r²SCAN single point with band energies, 9 runs (12 atoms, 320 k-points): from 12 s (bands at 105 k-points) to 38 s (bands at 762 k-points) on 16 vCPUs (AMD EPYC), summing to 3.9 min.", "BoltzTraP2, band interpolation and Boltzmann transport, 5 runs (12 atoms, 7 bands): from 4 s (105 irreducible k-points) to 24 s (1,524 irreducible k-points) on 4 vCPUs (AMD EPYC), summing to 46 s.", "Together these used 66 vCPU-minutes."]}}